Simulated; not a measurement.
{"formula": "K5AmO6", "space_group": "C2/m", "property": "magnetic ordering temperature, exchange couplings and magnons", "method": {"name": "r²SCAN fit to collinear orders' energies, with a classical Monte Carlo", "program": "The DFT code and UppASD 6.0.2", "known_error": "Our tests had too few crystals with such spins to give its error."}, "notes": ["These values belong to the calculated collinear order, which may well not be the real one, and another order would have others.", "The couplings are from the energies of collinear orders, with the relaxed crystal held. 10 runs were made, in cells of up to 24 atoms. The k-meshes have 42 to 60 points.", "The Curie–Weiss temperature is much rougher than an ordering temperature, and can have the wrong sign where couplings compete.", "With the same couplings, quantum spins S would have mean-field and Curie–Weiss temperatures (S + 1)/S times as large as these classical ones.", "The remaining notes are on the crystal's structure and ground state.", "Nearly all the compounds of Am from which the hull is built are copies of like elements' compounds, so a missing competing phase is likelier than usual.", "A partly filled 5f shell has several states in r²SCAN, and a calculation can end in one that is up to 0.1 eV per atom above the lowest, with another gap and another ranking of the magnetic orders. In our tests against measurement, r²SCAN bound trivalent americium too weakly, by about 0.8 eV for each Am atom, and tetravalent by 0.4. So it can make americium divalent where it really isn't.", "r²SCAN puts the filled 5f levels of americium too high and the empty ones too low, so the real gap may be much wider than r²SCAN's, as it was by 1.5 to 2 eV in our tests of three dioxides.", "r²SCAN can choose the wrong magnetic order, or give one to a crystal that really has none."], "caution": "The crystal's structure or ground state is in some doubt; see the notes after the results.", "values": {"curie_temperature_K": null}, "structure": {"cell": {"a": 6.5, "b": 11.088, "c": 6.331, "beta": 110.68}, "sites": [["K", "2a", 0, 0, 0], ["K", "4g", 0, 0.3286, 0], ["K", "4h", 0, 0.1661, 0.5], ["Am", "2d", 0, 0.5, 0.5], ["O", "4i", 0.3155, 0, 0.6952], ["O", "8j", 0.1961, 0.3704, 0.7029]], "relaxed_in": "r²SCAN", "starting_structure": "a guess, made by putting other elements into another crystal's structure, with its cell estimated from like compounds, by learned potentials and a fit to DFT's volumes"}, "ground_state": {"method": "r²SCAN", "program": "dft", "energy_above_hull_meV_per_atom": 0, "magnetic_order": "ferromagnetic", "kind_of_order_is_decided_in_this_method": false}, "notes_on_the_results": {"notes": ["Because of the f moments of Am, none of the figures below is given as a value.", "They are fitted to E = −Σ J e·e over pairs of unit vectors, so a positive J favours parallel spins. There are 5 couplings, out to 8.2 Å, which take in those of longer bonds. They have as many terms as there are energies, so nothing tests the fit. The spins are Am 2.0 μB, by the orders' net moments. Spin–orbit coupling is left out, and the functional describes the f moments of Am badly, so what follows may be far from the truth.", "The chief couplings in meV, each with the first atom's number of such neighbours: Am–Am +0.11 (2 at 6.33 Å), +0.15 (4 at 6.43 Å), +0.11 (2 at 6.50 Å), −0.04 (2 at 7.30 Å), −0.02 (4 at 8.18 Å).", "All of one atom's couplings add up to: Am +0.90 meV.", "In the model this order is stable against every small turn, so no spiral, canting or other order lies lower.", "In a classical Monte Carlo (UppASD) it orders at 2.2 K, against 3.5 K in mean field. The Curie–Weiss temperature is +3.5 K for these classical spins.", "Magnons, by UppASD's linear spin-wave theory without anisotropy: their band is 1.6 meV wide, and the stiffness D of ħω = Dq² is 2.8 meV Å², the geometric mean of three principal values that run from 0.30 to 8.8. That is an exchange stiffness A of 0.01 pJ/m.", "The remaining notes are on the crystal's structure and ground state.", "The ground state's moments on americium are the spins alone, without the orbital moments that spin–orbit coupling brings. The real moments on americium, and their order, may be quite different, or they may vanish.", "The magnetic order is undecided, since the lowest states are too close to rank with confidence.", "The gap depends on the order: in r²SCAN and on the same k-points, another state, with opposed spins and no net moment, has a gap that is 0.06 eV wider.", "Spin–orbit coupling takes the ground state's largest spin moment from 2.45 to 0.23 μB."]}, "run_times": {"this_property": ["r²SCAN single point, 10 runs (24 atoms, spin-polarised): from 36 s to 1.9 min (both of those: 48 k-points) on 16 vCPUs, summing to 9.9 min.", "UppASD, classical Heisenberg Monte Carlo temperature scan with the model's ground state and spin waves (1 spin and 7 couplings per cell, supercells of some thousands of spins): 16 s on 16 vCPUs (AMD EPYC).", "Together these used 2.7 vCPU-hours."]}}